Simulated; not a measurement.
{"formula": "Th2IrAs2", "space_group": "P6_3/mmc", "property": "plasma frequency and Fermi velocity", "method": {"name": "r²SCAN", "program": "The DFT code and BoltzTraP2 26.3.1", "known_error": "In our tests on 28 metals, its plasma frequencies missed the measured ones by 13% in the median and were mostly too high, most of all in the magnets Fe and FeSn, at 1.7 and 2.6 times the measured."}, "notes": ["BoltzTraP2 interpolated the bands from 1183 irreducible k-points. The sums over the Fermi surface are at 300 K, without spin–orbit coupling. The plasma frequency is Drude's, unscreened. All electrons are taken to have one mean free path λ, which isn't calculated. Correlations that make electrons heavier are left out."], "structure": {"cell": {"a": 4.288, "c": 14.918}, "sites": [["Th", "4f", "1/3", "2/3", 0.6204], ["Ir", "2b", 0, 0, 0.25], ["As", "2a", 0, 0, 0], ["As", "2c", "1/3", "2/3", 0.25]], "relaxed_in": "r²SCAN", "starting_structure": "a calculated one from the Alexandria database"}, "values": {"plasma_frequency_eV": 2.59, "rms_fermi_velocity_1e5_m_per_s": 3.15, "resistivity_times_mean_free_path_1e-16_ohm_m2": 24.2, "lowest_plasma_frequency_eV": 2.34, "highest_plasma_frequency_eV": 2.7, "resistivity_times_mean_free_path_along_best_axis_1e-16_ohm_m2": 21.9, "resistivity_times_mean_free_path_along_worst_axis_1e-16_ohm_m2": 30.5}, "ground_state": {"method": "r²SCAN", "program": "dft", "energy_above_hull_meV_per_atom": 0, "magnetic_order": "none"}, "notes_on_the_results": {"notes": ["The plasma frequency is 2.70 eV in the ab plane and 2.34 along c, with a root mean square of 2.59. On their own k-mesh, these sums have 0.61 states per eV and atom at the Fermi level.", "The resistivity times λ is 21.9 × 10⁻¹⁶ Ω m² in the ab plane and 30.5 along c, with a harmonic mean of 24.2."]}, "run_times": {"this_property": ["r²SCAN single point with band energies (10 atoms, 243 k-points, bands at 48 k-points): 11 s on 4 vCPUs (AMD EPYC).", "r²SCAN single point with band energies, 8 runs (10 atoms, 243 k-points): from 15 s (bands at 81 k-points) to 58 s (bands at 192 k-points) on 16 vCPUs, summing to 3.7 min.", "BoltzTraP2, band interpolation and Boltzmann transport, 5 runs (10 atoms, 7 bands): from 4 s (48 irreducible k-points) to 18 s (1,183 irreducible k-points) on 4 vCPUs (AMD EPYC), summing to 37 s.", "Together these used 62 vCPU-minutes."]}}